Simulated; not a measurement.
{"formula": "Y2WO6", "space_group": "P2_12_12_1", "property": "point defect", "of": {"defect": "interstitial H"}, "method": {"name": "HSE06 supercell at one k-point, with the atoms held where r²SCAN left them after a search in PBEsol, and corrected for its size", "program": "VASP 6.6.1, with our DFT code for the band gap and the permittivities, and pydefect 0.10.1 for the correction"}, "notes": ["Charges from +1 to −1 were calculated, in a supercell of 72 atoms whose images lie 10.4 Å apart. There, at one mean-value k-point, away from Γ, VASP relaxed eleven defect structures with PBEsol, and then, with r²SCAN, the best at each charge that the defect held. A relaxation stops, often at its first step in the second functional, once it is predicted to gain under 4 meV more in the first or 8 meV in the second, and that gain is counted. One that runs out of steps may have up to 50 meV left. The size correction (after Kumagai and Oba) uses a static permittivity of 16.9 to 19.6 by axis.", "Only its likeliest places were calculated, so a lower one may have been missed. Only the nearest neighbours are listed, so longer bonds may be left out.", "The remaining notes are on the crystal's structure and ground state.", "A real form can lie above another if it is made at high pressure or temperature. DFT can also misrank two forms, as r²SCAN puts rutile above anatase, and hcp Co above bcc.", "In a wide-gap oxide of Ti, V, Nb, Ta, Mo or W, the gap in r²SCAN is typically 0 to 15% below the measured edge of absorption, by our tests."], "caution": "Some of these results are doubtful; see the notes after them.", "structure": {"cell": {"a": 5.22, "b": 9.049, "c": 9.905}, "sites": [["Y", "4a", 0.0196, 0.103, 0.4656], ["Y", "4a", 0.0369, 0.2195, 0.8719], ["W", "4a", 0.0392, 0.495, 0.3471], ["O", "4a", 0.0827, 0.8439, 0.0307], ["O", "4a", 0.1749, 0.9528, 0.2965], ["O", "4a", 0.1831, 0.6374, 0.8194], ["O", "4a", 0.1932, 0.6392, 0.2365], ["O", "4a", 0.2307, 0.1129, 0.0679], ["O", "4a", 0.2525, 0.4102, 0.9936]], "relaxed_in": "r²SCAN", "starting_structure": "a measured one from the Crystallography Open Database"}, "values": {"host_band_gap_eV": 4.99, "stable_charges": [1, 0, -1], "transition_levels": [{"charges": "+1/0", "above_valence_band_eV": 3.95, "below_conduction_band_eV": 1.04}, {"charges": "0/-1", "above_valence_band_eV": 4.72, "below_conduction_band_eV": 0.27}]}, "ground_state": {"method": "r²SCAN", "program": "our DFT code", "energy_above_hull_meV_per_atom": 16, "magnetic_order": "none"}, "notes_on_the_results": {"notes": ["VASP then ran HSE06 on three of the defect's structures and on the perfect cell, with the atoms held. Those are the states that were stable in r²SCAN or might become so, and the hybrid hasn't tested any other charge. The valence-band top is the perfect cell's highest level, moved by r²SCAN's step from its k-point to the true top, and the gap of 5.0 eV is HSE06's by our DFT code. These values leave out spin–orbit coupling, which narrows the ground state's gap by 0.08 eV.", "As the Fermi level rises through the gap, the defect's charge goes from +1 to 0, then −1. (+1/0) lies 3.95 eV above the valence-band top and 1.04 eV below the conduction-band bottom. (0/−1) lies 4.72 eV above the valence-band top and 0.27 eV below the conduction-band bottom.", "Counting from the valence-band top, the study from r²SCAN's energies, in the same gap, has (+1/0) at 4.10 eV; (0/−1) at 4.40 eV.", "At a charge of +1, it has 1 O at 0.98 Å. At a charge of 0, with one unpaired electron and 81% of the atoms' spin on one W, it has 1 O at 0.98 Å. At a charge of −1, it has 1 W at 1.70 Å, and one O atom has moved 0.7 Å away from it.", "In the study in r²SCAN, the last electron at a charge of −1 is bound hardly more deeply, if at all, than one that traps itself in the perfect crystal, which gains 0.71 eV with its self-interaction avoided. So it may belong or pass to the host, and that charge may not be stable. In such a compound of W, HSE06's gap may be too wide as well as too narrow, and the levels' depths err with it.", "The remaining notes are on the crystal's structure and ground state.", "The crystal lies 16 meV per atom above another structure of this formula, one from the Materials Project in space group P2/c."], "on_the_method": {"known_error": "This sort of defect wasn't checked systematically, but donors' levels deeper than 0.1 eV were 0.3 eV from measured ones on average, and anion vacancies' 0.5 eV."}}, "run_times": {"this_property": ["Our DFT code, r²SCAN single point (36 atoms, 24 k-points): 27 s on 4 vCPUs (AMD EPYC).", "Our DFT code, HSE06 single point with band energies (36 atoms, 12 k-points, bands at 3 k-points): 3.7 min on 16 vCPUs (AMD EPYC).", "Our DFT code, r²SCAN single point with band energies (36 atoms, 54 k-points, bands at 4 k-points): 15 s on 16 vCPUs (AMD EPYC).", "Our DFT code, r²SCAN DFPT Γ-point phonons, permittivity and Born charges with their ground state (36 atoms, 24 k-points, further k-points of its own for the field's response): 2.8 min on 16 vCPUs (AMD EPYC).", "pydefect, finite-size charge corrections, 13 runs: 2 s each on 4 vCPUs (AMD EPYC), summing to 26 s.", "Its runs, timed or not, include those on the perfect crystal, and the semilocal search for the defect's structures."]}}